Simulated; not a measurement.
{"property": "core-level binding energies and their shifts (XPS)", "surface": "bare β-Si₃N₄(0001)", "species": "AsH3 (arsine), adsorbed whole. Its As is bonded to 1 Si of the surface.", "structure_from": "r²SCAN+rVV10 in our DFT code relaxed it, after a search with a learned potential. It's the lowest structure found in which the adsorbate stays whole, but the search also met a lower product of a reaction. In that functional it lies at -1.56 eV from the clean slab and the free adsorbate.", "series": ["Core levels after adsorption of the hydrides of Ge, As, Se and Br on bare β-Si₃N₄(0001), changing the element", "Core levels after adsorption of the hydrides of group 15 on bare β-Si₃N₄(0001), changing the element", "Core levels after adsorption of AsH3 on β-Si₃N₄(0001), changing how the surface is ended"], "slab": "The slab was cut from the bulk crystal, with five atomic planes. Its lowest layers are held at the bulk's places, and their cut bonds are capped with H. Its top was annealed with the learned potential PET-MAD-S 1.6, and r²SCAN+rVV10 then chose among several forms. Here its cell has 45 Si, 60 N, 21 H and As in all, on 1.50 nm², which makes 0.67 of the added species per nm². This is the cleaved face, whose threefold Si and twofold N atoms have states in the gap. The crystal's own narrow channels run straight through the slab, to its held back. The clean face is metastable, as a rearranged form of a slab of 123 atoms lies about 1.5 eV lower in r²SCAN+rVV10.", "definition": "A binding energy is the energy that takes one electron out of that atom's core shell, with the other electrons relaxed and the nuclei held, as in the main line of an X-ray photoelectron spectrum (XPS). It counts from the clean face's vacuum level, with the substrate's own lines held where they are on the clean face, as spectra are aligned in practice. A measured spectrum counts from the sample's Fermi level, and so lies several eV lower, so it's the distances between the lines here, the substrate's included, that compare with one. A shift is this line less the other, so that a positive one is a higher binding energy. Its initial-state part is the change in the depth of the shell's Kohn–Sham level without a hole, and its final-state part is the rest, which is negative where the hole is better screened. Satellites, multiplets and vibrations are left out.", "method": "Plane-wave PAW DFT in VASP 6.6.1, in r²SCAN, HSE06 and PBEsol, all on that one structure, with a cutoff of 450 eV, real-space projectors, Gaussian smearing of 0.05 eV, the Γ point, and the Coulomb kernel cut off across the vacuum. The PAW files are Si_GW, N_GW, H and As_GW. Each energy is the difference of two self-consistent total energies, with and without the hole (ΔSCF). The hole is spherical and has no spin, and the rest of the core is frozen. The runs have no spin. The electron leaves the slab. Our own classical correction turns the thin slab, with a hole in every cell, into a thick solid with one hole. It treats the hole as a charge in a layered dielectric (after Komsa and Pasquarello, Phys. Rev. Lett. 110, 095505, 2013), whose permittivity is the slab's own answer to a field in r²SCAN. With a hole the bands' fillings are held, with few or no empty bands, so VASP's warnings of too few bands and of their order are expected. The energy is minimised until a step gains under 3 meV, or for at most 16 steps (twice, if those still gain over 30), in PBEsol from the ground state's orbitals, and then in each other functional from the last one's. That aims at the state which grows out of the ground state, though where the hole pulls an empty level down, electrons can drift into it. Charges are Bader's, from critic2, and count the hole's own. They're only a rough guide to a shift, since a hole makes its atom's basin swell, and the border between two atoms of one element moves easily. So a species' gain of Bader electrons overstates what the hole draws from the slab, most of all where its atom is bonded to the surface. A bond here is a distance within about 0.4 Å of the sum of two covalent radii.", "scale": "The calculation gives only differences, so each functional is made to match one measured line of each element, which no shift depends on: As 3d5/2 at 41.7 eV from the Fermi level in arsenic (as given by the X-Ray Data Booklet), with HSE06 made to match r²SCAN on AsH3 gas instead; Si 2p3/2 at 107.1 eV in SiH4 gas (our estimate from the 107.3 eV that Ozaki et al., 2016 give for Si 2p, which we take for the doublet's centre); N 1s at 405.52 eV in NH3 gas (as given by Jana and Herbert, 2023). ", "known_errors": "Our lab check was on OH, water and small molecules on oxides, half of them on TiO₂. r²SCAN missed 14 measured shifts between two lines of one element in one sample by 0.30 eV on average, or 11% of their mean size (HSE06 by 0.31 eV and PBEsol by 0.29 eV), and by 1.1 at most, and had the right sign in 14 of the 14 of 0.2 eV or more. It missed 4 distances between lines of unlike elements by 0.34 eV on average, or 0.16% (HSE06 by 0.26 eV and PBEsol by 0.53 eV), and by 0.5 at most. That met our own marks. It had no case like this one, with such a species on this sort of substrate, so these values' errors may be larger. The scale of As is set in a metallic crystal, and carries over to other materials less well. On such scales r²SCAN's binding energies of gases were off from measurements by -0.1 to +0.1 eV for Sn, -1.2 to -0.3 eV for Ti, -1.1 to -0.3 eV for Cr, +0.3 to +0.4 eV for Fe and +0.2 to +0.9 eV for Co (at most 0.3%), and no other element was tested. A distance between such a line and another element's has that error too, and shifts between like compounds should be surer. On the molecules by which we chose the PAW files, r²SCAN's shifts differed on average from those of all-electron PySCF, whose whole core relaxes, by 0.07 eV for As (3%; 3 molecules; 0.03 eV in the final-state part alone), 0.18 eV for Si (7%; 6 molecules; 0.11 eV in the final-state part alone) and 0.04 eV for N (1%; 8 molecules; 0.02 eV in the final-state part alone). In tests on a few insulators and semiconductors, a line moved by 0.03 eV on average and 0.16 at most with the holes twice as far apart, at the same coverage (21 holes, in PBEsol); by 0.03 eV on average and 0.10 at most with a thicker slab (9 holes, in PBEsol); by 0.01 eV on average and 0.08 at most with a finer k-mesh (15 holes, in PBEsol); by 0.03 eV on average and 0.13 at most with a cutoff of 600 eV and exact projectors (9 holes, in r²SCAN). Between our thin slabs of one compound, the distance of the substrate's own lines from each other varies by up to about 0.4 eV (0.7 in SrTiO₃). No shift of a surface species from a free molecule was checked against measurements, and such a one also has the error of the face's vacuum level. The lines are for this coverage, and include the field of the species in the other cells. In three PBEsol tests outside metals, a quarter of the coverage moved a line by 0.14 to 0.37 eV, or 14 to 27% of the species' change to the vacuum level. A line also depends on its structure: bonds 0.02 Å shorter moved one molecule's Hf 4f by 0.22 eV.", "substrate": {"about": "Its own lines are of a hole on one atom near the clean slab's middle, which is only 3 Å under its outermost atoms, moved by their initial-state shifts to the mean of that element's atoms there.", "binding_energy_eV": {"Si 2p3/2": {"r²SCAN": 106.81, "HSE06": 106.81, "PBEsol": 106.73}, "N 1s": {"r²SCAN": 402.64, "HSE06": 402.66, "PBEsol": 402.81}}, "standard_deviation_of_those_atoms'_levels_in_r²SCAN_eV": {"Si": 0.15, "N": 0.25}, "electronic_permittivity_in_the_slab's_middle_in_r²SCAN": 4.3, "change_of_the_vacuum_level_from_the_clean_face's_in_r²SCAN_eV": -0.66}, "lines": [{"line": "As 3d5/2", "atom": "As1", "which_is": "As in AsH3, bonded to 3 H, and to Si of the surface", "atoms_like_it_with_itself": 1, "bond_lengths_ang": {"H": [1.48, 1.49, 1.51], "surface Si": [2.43]}, "height_over_the_clean_face's_outermost_heavy_atom_ang": 1.6, "binding_energy_eV": {"r²SCAN": 49.26, "HSE06": 49.32, "PBEsol": 49.12}, "shifts": [{"from": "free AsH3's As bonded to 3 H", "eV": {"r²SCAN": 0.32, "HSE06": 0.37, "PBEsol": 0.22}, "initial-state_part_in_r²SCAN_eV": 2.24, "final-state_part_in_r²SCAN_eV": -1.92}], "in_r²SCAN": {"bader_charge_without_and_with_the_hole_e": [0.63, 0.39], "species'_gain_of_bader_electrons_with_the_hole": 0.34, "correction_for_the_hole's_images_already_included_eV": 2.08}}, {"line": "Si 2p3/2", "atom": "Si2", "which_is": "surface Si bonded to 3 N, and to As of the species", "atoms_like_it_with_itself": 1, "bond_lengths_ang": {"N": [1.62, 1.73, 1.8], "species As": [2.43]}, "height_over_the_clean_face's_outermost_heavy_atom_ang": -0.3, "binding_energy_eV": {"r²SCAN": 106.77, "HSE06": 106.83, "PBEsol": 106.72}, "shifts": [{"from": "the substrate's own line", "eV": {"r²SCAN": -0.03, "HSE06": 0.02, "PBEsol": -0.01}, "initial-state_part_in_r²SCAN_eV": 0.11, "final-state_part_in_r²SCAN_eV": -0.14}], "in_r²SCAN": {"bader_charge_without_and_with_the_hole_e": [2.89, 2.48], "correction_for_the_hole's_images_already_included_eV": 1.88}}], "agreement_of_the_functionals": {"shifts_whose_sign_they_agree_on": 1, "shifts_whose_sign_they_disagree_on": 0, "other_shifts_within_0.1_eV_of_zero_in_one_or_more": 1, "their_mean_span": "0.11 eV, or 60% of the shifts' mean size"}, "clean_face's_top_atoms'_binding_energies_in_r²SCAN_eV": ["Si bonded to 3 N, 0.5 Å deep: 107.24", "Si bonded to 4 N, 1.6 Å deep: 106.64"], "structure": {"about": "In Å, with z along the outward normal. The atoms with lines are numbered, and the rest of the species and the slab's nearest atoms follow.", "cell_ang": [[13.158, 0.0, 0.0], [-6.579, 11.395, 0.0], [0.0, 0.0, 20.0]], "atoms": ["As1 0.00 0.00 0.00", "Si2 -0.51 -1.42 -1.90", "H -1.00 -0.30 1.09", "H 1.27 -0.32 0.71", "H -0.05 1.48 -0.06", "N 0.20 -2.88 -1.82", "N -0.15 -0.48 -3.30", "N -2.29 -1.52 -1.62", "N 1.86 0.88 -1.84", "Si 0.58 -3.71 -3.20", "Si -0.56 -1.32 -4.76", "N -2.30 1.30 -1.81", "Si -3.10 -0.07 -2.08", "Si 0.92 0.89 -3.25", "Si -3.14 -2.94 -2.08", "N 0.17 -2.89 -4.74", "N -0.10 2.29 -3.25", "N -2.29 -1.51 -4.74", "N -2.46 -3.87 -3.32"]}, "run_times": ["the ground state of a slab in VASP, in PBEsol and then r²SCAN and then HSE06, with its answer to a field (127 atoms): 1,289 s on 16 vCPUs (AMD EPYC).", "a core hole of a slab in VASP, in PBEsol and then r²SCAN and then HSE06, 2 runs (127 atoms): 602 to 605 s each on 16 vCPUs (AMD EPYC, Intel Xeon)."]}